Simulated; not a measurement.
{"formula": "CoPd7", "space_group": "I4/mmm", "property": "a calculation that gave no result", "of": {"calculation": "harmonic phonons", "settings": {"functional": "r2SCAN", "listed": true, "wide": true}}, "method": {"name": "harmonic phonons, for the crystal as relaxed in r²SCAN", "program": "dft"}, "notes": ["The remaining notes are on the crystal's structure and ground state.", "r²SCAN puts the magnetic metals Cr, Fe and Co too low in energy beside many of their compounds, so one that has been made can seem unstable, most of all where that element is among its competing phases.", "r²SCAN can give a metal moments that are too large, or that the real one lacks, and can choose the wrong order."], "caution": "Some of these results are doubtful; see the notes after them.", "structure": {"cell": {"a": 3.863, "c": 15.661}, "sites": [["Co", "2a", 0, 0, 0], ["Pd", "2b", 0, 0, 0.5], ["Pd", "4e", 0, 0, 0.2513], ["Pd", "8g", 0, 0.5, 0.121]], "relaxed_in": "r²SCAN", "starting_structure": "a calculated one from the Alexandria database"}, "ground_state": {"method": "r²SCAN", "program": "dft", "energy_above_hull_meV_per_atom": 11, "magnetic_order": "ferromagnetic"}, "notes_on_the_results": {"notes": ["The spectrum isn't settled, since shifts of the atoms by about 0.003 Å changed the energy or the moments by more than harmonic forces allow."]}, "run_times": {"this_calculation": ["r²SCAN single point, 9 runs (8 atoms, 1,024 k-points, spin-polarised): 10 s to 8.4 min each on 16 vCPUs, summing to 50 min."]}}